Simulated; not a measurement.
{"formula": "KH4F5", "space_group": "I4_1/a", "property": "effective masses", "method": {"name": "r²SCAN without spin–orbit coupling or phonons, as the bare bands' conductivity masses, averaged over each edge's carriers at 300 K", "program": "The DFT code and BoltzTraP2 26.3.1", "known_error": "We have no test on bands as narrow as its holes', whose masses depend strongly on the functional, and whose real carriers often hop as small polarons, while in our tests the electrons' masses of 12 semiconductors were 8% off HSE06's."}, "notes": ["A carrier's mass is the harmonic mean over directions.", "The distance to the next band is the least at one k-point, among the states within 0.1 eV of the edge.", "Coordinates of k are in the reciprocal axes of the conventional cell.", "The remaining notes are on the crystal's structure and ground state.", "The gap of a halide in r²SCAN is typically 25 to 35% too narrow, by our tests."], "caution": "Some of these results are doubtful; see the notes after them.", "values": {"electron_mass_mₑ": 0.64, "electron_masses_by_direction_mₑ": {"in the ab plane": 0.64, "along c": 0.64}, "electron_density_of_states_mass_mₑ": 0.64, "effective_density_of_conduction_states_at_300_K_per_cm3": 1.3e+19, "conduction_bottom_at": "Γ", "distance_to_the_next_conduction_band_eV": 2.84, "hole_mass_mₑ": 31, "hole_masses_by_direction_mₑ": {"in the ab plane": 32, "along c": 31}, "hole_density_of_states_mass_mₑ": 31, "effective_density_of_valence_states_at_300_K_per_cm3": 4.4e+21, "valence_top_at": "zone-boundary point k = (0, 0, 1)", "distance_to_the_next_valence_band_eV": 0.0}, "structure": {"origin_choice": 2, "cell": {"a": 6.215, "c": 12.791}, "sites": [["K", "4a", 0, 0.25, 0.125], ["H", "16f", 0.1218, 0.0961, 0.6885], ["F", "4b", 0, 0.25, 0.625], ["F", "16f", 0.2045, 0.4927, 0.2714]], "relaxed_in": "r²SCAN", "starting_structure": "a measured one from the Crystallography Open Database"}, "ground_state": {"method": "r²SCAN", "program": "dft", "energy_above_hull_meV_per_atom": 0, "magnetic_order": "none"}, "notes_on_the_results": {"notes": ["Two bands meet at the valence top.", "HSE06 puts the valence top near k = (0.33, 0.33, 0), so the holes' masses may differ from these.", "The remaining notes are on the crystal's structure and ground state.", "Its volume ends 8% smaller than in the measured structure from which it began, which is beyond the usual error."]}, "run_times": {"this_property": ["r²SCAN single point with band energies (20 atoms, 36 k-points, bands at 34 k-points): 9 s on 4 vCPUs (AMD EPYC).", "r²SCAN single point with band energies, 4 runs (20 atoms, 36 k-points): from 7 s (bands at 81 k-points) to 11 s (bands at 320 k-points) on 16 vCPUs (AMD EPYC), summing to 36 s.", "BoltzTraP2, band interpolation and Boltzmann transport (20 atoms, 17 bands, 216 irreducible k-points): 8 s on 4 vCPUs (Intel Xeon).", "Together these used 11 vCPU-minutes."]}}